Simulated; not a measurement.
{"formula": "CrPSe3S", "space_group": "C2/m", "property": "band gap and magnetic moments under pressure", "method": {"name": "r²SCAN+rVV10, from cells of slightly less and more volume with the shape and atoms relaxed, at 0 K", "program": "dft", "known_error": "In our tests of r²SCAN on nine mostly stiff crystals without moments, the gap's dE/d ln V was on average 1.0 eV from the measured one and its dE/dP 7 meV per GPa, though a soft crystal's error per GPa can be many times that, and those tests say nothing of a magnet's slopes."}, "notes": ["Its molecules, chains or layers are only weakly bound to one another, so the modulus, and any slope per GPa, is rough.", "The remaining notes are on the crystal's structure and ground state.", "Without a U, the gap in r²SCAN+rVV10 of a compound with moments on an open d shell can be several times too narrow.", "r²SCAN+rVV10 can choose the wrong magnetic order, or give one to a crystal that really has none."], "values": {"gap_slope_with_pressure_meV_per_GPa": -51.7, "gap_slope_with_log_volume_eV": 1.28, "least_direct_gap_slope_with_log_volume_eV": 1.28, "log_moment_slope_with_log_volume": 0.18, "hydrostatic_bulk_modulus_GPa": 24.6}, "structure": {"cell": {"a": 11.249, "b": 7.478, "c": 6.41, "beta": 92.38}, "sites": [["Cr", "4g", 0, 0.2486, 0], ["P", "4i", 0.2905, 0, 0.1606], ["Se", "4i", 0.3721, 0, 0.8448], ["Se", "8j", 0.1341, 0.2581, 0.696], ["S", "4i", 0.1052, 0, 0.1846]], "relaxed_in": "r²SCAN+rVV10", "starting_structure": "a calculated one from the Open Quantum Materials Database"}, "ground_state": {"method": "r²SCAN+rVV10", "program": "dft", "energy_above_hull_meV_per_atom": 12, "band_gap_eV": 0.79, "magnetic_order": "antiferromagnetic"}, "notes_on_the_results": {"notes": ["With 2% less and more volume (steps of 0.02 in ln V), and the shape and atoms relaxed, in the same magnetic order, the pressure changes by +0.55 and −0.44 GPa, which is a bulk modulus of 24.6 GPa. Each 1% of volume changes a by 0.06%, b by 0.20% and c by 0.74%, and the angles too.", "The r²SCAN+rVV10 gap changes by −25 meV when squeezed and by +27 meV when stretched, so dE/d ln V is 1.28 eV and dE/dP is −51.7 meV per GPa.", "The gap stays direct, so the least direct gap has nearly the same slope.", "The integral of the spin density's size, which is 0.60 μB per atom, changes by −0.37% when squeezed and by +0.36% when stretched, so d ln m/d ln V is 0.18."]}, "run_times": {"this_property": ["r²SCAN+rVV10 relaxation in a fixed cell, 7 runs (24 atoms, 75 k-points, spin-polarised): from 23 s (4 steps) to 2.4 min (6 steps) on 16 vCPUs, summing to 9.7 min.", "r²SCAN+rVV10 single point with band energies, 3 runs (24 atoms, 75 k-points, spin-polarised): from 32 s to 95 s (both of those: bands at 45 k-points) on 16 vCPUs, summing to 3.0 min.", "Together these used 3.4 vCPU-hours."]}}